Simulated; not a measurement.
{"formula": "LiCaUF8", "space_group": "I-4", "property": "electronic permittivity and Born charges", "method": {"name": "HSE06 perturbation theory, with the ions held, on the structure from r²SCAN+U (U = 1 eV on uranium), in its magnetic order", "program": "dft", "known_error": "In our tests of HSE06 on 15 magnetic insulators, beside four in which it gave no value or didn't finish, the electronic permittivity was typically 6% from the measured one, and no crystal's mean error was much over 10%, except in two compounds of Eu, whose values were 20 and 51% too high."}, "notes": ["The indices and the reflectance, at normal incidence, hold well below the gap and above the vibrations, and the polarisability is by Clausius and Mossotti's relation. A single permittivity is a mean over directions, and the single index and the reflectance follow from the mean electronic permittivity. The principal indices are listed lowest first, and the birefringence is their spread.", "Tensors have x along a and y in the plane of a and b, and a Born tensor is that of the atom at its site's listed position, with a row for each direction of the field. An element's sites are numbered in the structure's order.", "The structure's stability wasn't tested in HSE06.", "The values leave out spin–orbit coupling.", "The remaining notes are on the crystal's structure and ground state.", "The ground state's moments on uranium are the spins alone, without the orbital moments that spin–orbit coupling brings. The real moments on uranium, and their order, may be quite different, or they may vanish.", "In our tests on UO₂, CeO₂ and CeF₃, the gap in r²SCAN+U was about 1 to 3 eV too narrow (against the measured gaps in Chen and Kaltsoyannis, J. Phys. Chem. C 126, 11426, 2022; Lukens et al., Chemical Science, 2023; and Itoh et al., Journal of Luminescence, 2009).", "With spin–orbit coupling a gap in r²SCAN+U is usually too narrow, so it needn't be nearer the real one than the gap without.", "r²SCAN+U can choose the wrong magnetic order, or give one to a crystal that really has none."], "caution": "The crystal's structure or ground state is in some doubt; see the notes after the results.", "values": {"electronic_permittivity": 2.31, "refractive_index": 1.52, "principal_refractive_indices": [1.51, 1.51, 1.542], "birefringence": 0.032, "reflectance_below_the_gap": 0.043, "electronic_polarisability_Å3_per_formula_unit": 10.8, "electronic_permittivity_tensor": [[2.28, 0, 0], [0, 2.28, 0], [0, 0, 2.38]], "born_charges_e": [{"site": "Li", "mean": 1.16, "tensor": [[1.36, -0.1, 0], [0.1, 1.36, 0], [0, 0, 0.75]]}, {"site": "Ca", "mean": 2.47, "tensor": [[2.23, -0.07, 0], [0.07, 2.23, 0], [0, 0, 2.96]]}, {"site": "U", "mean": 5.76, "tensor": [[5.62, 0.08, 0], [-0.08, 5.62, 0], [0, 0, 6.02]]}, {"site": "F1", "mean": -1.19, "tensor": [[-1.16, -0.18, -0.62], [-0.18, -0.89, -0.37], [-0.6, -0.33, -1.51]]}, {"site": "F2", "mean": -1.16, "tensor": [[-1.54, 0.53, 0.46], [0.48, -1.01, -0.09], [0.4, -0.1, -0.92]]}]}, "structure": {"cell": {"a": 5.246, "c": 10.842}, "sites": [["Li", "2a", 0, 0, 0], ["Ca", "2c", 0, 0.5, 0.25], ["U", "2b", 0, 0, 0.5], ["F", "8g", 0.1654, 0.2027, 0.6556], ["F", "8g", 0.1743, 0.722, 0.0738]], "relaxed_in": "r²SCAN+U (U = 1 eV on uranium)", "starting_structure": "a calculated one from the Materials Project"}, "ground_state": {"method": "r²SCAN+U", "program": "dft", "energy_above_hull_meV_per_atom": 56, "magnetic_order": "ferromagnetic", "kind_of_order_is_decided_in_this_method": false}, "notes_on_the_results": {"notes": ["The remaining notes are on the crystal's structure and ground state.", "The magnetic order is undecided, since the lowest states are too close to rank with confidence."]}, "run_times": {"this_property": ["HSE06 single point (11 atoms, 32 k-points, spin-polarised): 52 s on 16 vCPUs (AMD EPYC).", "HSE06 DFPT permittivity and Born charges with their ground state (11 atoms, 32 k-points, spin-polarised): 7.4 min on 16 vCPUs (AMD EPYC).", "Together these used 2.2 vCPU-hours."]}}